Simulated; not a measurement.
{"series": "Ions by the loss of allyl from Ru(allyl)ₙ, in the gas", "what_changes": "the number of allyl ligands, n", "about": "These values are gathered from the members' own records, and the series may have further members that aren't given here. A pair of members is compared in the methods that have both. The methods disagree on it if two put it in opposite orders, each by more than any stated margin, and it's otherwise too close to tell if one is within that margin. Signs are counted likewise. A percentage is null where the mean size is within the margin. Agreement between methods doesn't show that they're right.", "quantities": [{"quantity": "the threshold at 0 K of dissociative attachment, with the electron on what is lost, in eV", "methods_and_checks": ["A threshold is the least energy that an electron has to bring for the parts at rest, with no barrier or resonance calculated, and a negative one means that the step gives out energy. Single points in PySCF, in a triple-zeta basis with diffuse functions (quadruple zeta for CCSD(T)), on ωB97X-D3(BJ) structures, with a shared spin–orbit shift and, unless the value is vertical, zero-point energy. A member may never have been made. Each ion has the lowest form that any start reached. Other isomers weren't searched for, and may lie lower. Thresholds of attachment aren't checked against measurements."], "members": [{"member": "e⁻ + Ru(allyl) → Ru + allyl⁻", "note": "One determinant may give only part of the spin–orbit lowering of the free Ru, so thresholds that produce it may be too high.", "ωB97M-V": 2.29, "PBE0-D3(BJ)": 2.2, "r²SCAN-D4": 2.32, "B2GP-PLYP-D3(BJ)": 2.41, "CCSD(T)": 2.35}, {"member": "e⁻ + Ru(allyl)2 → Ru(allyl) + allyl⁻", "note": "The triplet of Ru(allyl)2 lies too close to its singlet to be sure of its spin.", "ωB97M-V": 2.57, "PBE0-D3(BJ)": 2.66, "r²SCAN-D4": 2.81, "B2GP-PLYP-D3(BJ)": 2.87, "CCSD(T)": 2.9}], "agreement": {"margin": 0.05, "all methods": {"on_each_member's_sign": {"agree": 2, "disagree": 0}, "on_each_pair's_order": {"agree": 1, "disagree": 0}}, "PBE0-D3(BJ) against ωB97M-V": {"on_each_member's_sign": {"agree": 2, "disagree": 0}, "on_each_pair's_order": {"agree": 1, "disagree": 0}, "mean_difference": 0.0, "mean_absolute_difference_as_percent_of_the_mean_size": 3.7, "mean_absolute_difference_in_changes_between_members_as_percent_of_their_mean_size": 64.3}, "r²SCAN-D4 against ωB97M-V": {"on_each_member's_sign": {"agree": 2, "disagree": 0}, "on_each_pair's_order": {"agree": 1, "disagree": 0}, "mean_difference": 0.135, "mean_absolute_difference_as_percent_of_the_mean_size": 5.6, "mean_absolute_difference_in_changes_between_members_as_percent_of_their_mean_size": 75.0}, "B2GP-PLYP-D3(BJ) against ωB97M-V": {"on_each_member's_sign": {"agree": 2, "disagree": 0}, "on_each_pair's_order": {"agree": 1, "disagree": 0}, "mean_difference": 0.21, "mean_absolute_difference_as_percent_of_the_mean_size": 8.6, "mean_absolute_difference_in_changes_between_members_as_percent_of_their_mean_size": 64.3}, "CCSD(T) against ωB97M-V": {"on_each_member's_sign": {"agree": 2, "disagree": 0}, "on_each_pair's_order": {"agree": 1, "disagree": 0}, "mean_difference": 0.195, "mean_absolute_difference_as_percent_of_the_mean_size": 8.0, "mean_absolute_difference_in_changes_between_members_as_percent_of_their_mean_size": 96.4}}}, {"quantity": "the threshold at 0 K of dissociative ionisation, in eV", "methods_and_checks": ["A threshold is the least energy that an electron has to bring for the parts at rest, with no barrier or resonance calculated, and a negative one means that the step gives out energy. Single points in PySCF, in a triple-zeta basis with diffuse functions (quadruple zeta for CCSD(T)), on ωB97X-D3(BJ) structures, with a shared spin–orbit shift and, unless the value is vertical, zero-point energy. A member may never have been made. Each ion has the lowest form that any start reached. Other isomers weren't searched for, and may lie lower. The check that follows covers only the members that are marked as within it. On 16 measured thresholds of dissociative ionisation (of halomethanes, three hydrides and three carbonyls), ωB97M-V is off by a mean of 0.25 eV (2.1%), which passes the limit of 3% that was set beforehand, as do its trends."], "members": [{"member": "e⁻ + Ru(allyl) → Ru⁺ + allyl + 2 e⁻", "note": "ωB97M-V is 0.38 eV from CCSD(T) for this value, so the main value is unsure. CCSD(T) is unsure, since its triples move it by 0.77 eV for this value. Its own record has more doubts.", "ωB97M-V": 9.66, "PBE0-D3(BJ)": 9.91, "r²SCAN-D4": 10.17, "B2GP-PLYP-D3(BJ)": 10.03, "CCSD(T)": 10.04}, {"member": "e⁻ + Ru(allyl)2 → Ru(allyl)⁺ + allyl + 2 e⁻", "note": "ωB97M-V is 0.43 eV from CCSD(T) for this value, so the main value is unsure. CCSD(T) is unsure, since its triples move it by 0.71 eV for this value. Its own record has more doubts.", "ωB97M-V": 9.55, "PBE0-D3(BJ)": 9.55, "r²SCAN-D4": 9.67, "B2GP-PLYP-D3(BJ)": 9.97, "CCSD(T)": 9.98}], "agreement": {"margin": 0.05, "all methods": {"on_each_member's_sign": {"agree": 2, "disagree": 0}, "on_each_pair's_order": {"agree": 1, "disagree": 0}}, "PBE0-D3(BJ) against ωB97M-V": {"on_each_member's_sign": {"agree": 2, "disagree": 0}, "on_each_pair's_order": {"agree": 1, "disagree": 0}, "mean_difference": 0.125, "mean_absolute_difference_as_percent_of_the_mean_size": 1.3, "mean_absolute_difference_in_changes_between_members_as_percent_of_their_mean_size": 227.3}, "r²SCAN-D4 against ωB97M-V": {"on_each_member's_sign": {"agree": 2, "disagree": 0}, "on_each_pair's_order": {"agree": 1, "disagree": 0}, "mean_difference": 0.315, "mean_absolute_difference_as_percent_of_the_mean_size": 3.3, "mean_absolute_difference_in_changes_between_members_as_percent_of_their_mean_size": 354.5}, "B2GP-PLYP-D3(BJ) against ωB97M-V": {"on_each_member's_sign": {"agree": 2, "disagree": 0}, "on_each_pair's_order": {"agree": 1, "disagree": 0}, "mean_difference": 0.395, "mean_absolute_difference_as_percent_of_the_mean_size": 4.1, "mean_absolute_difference_in_changes_between_members_as_percent_of_their_mean_size": 45.5}, "CCSD(T) against ωB97M-V": {"on_each_member's_sign": {"agree": 2, "disagree": 0}, "on_each_pair's_order": {"agree": 1, "disagree": 0}, "mean_difference": 0.405, "mean_absolute_difference_as_percent_of_the_mean_size": 4.2, "mean_absolute_difference_in_changes_between_members_as_percent_of_their_mean_size": 45.5}}}, {"quantity": "the threshold at 0 K of dissociative attachment, with the electron on what remains, in eV", "methods_and_checks": ["A threshold is the least energy that an electron has to bring for the parts at rest, with no barrier or resonance calculated, and a negative one means that the step gives out energy. Single points in PySCF, in a triple-zeta basis with diffuse functions (quadruple zeta for CCSD(T)), on ωB97X-D3(BJ) structures, with a shared spin–orbit shift and, unless the value is vertical, zero-point energy. A member may never have been made. Each ion has the lowest form that any start reached. Other isomers weren't searched for, and may lie lower. Thresholds of attachment aren't checked against measurements."], "members": [{"member": "e⁻ + Ru(allyl) → Ru⁻ + allyl", "note": "One determinant may give only part of the spin–orbit lowering of the free Ru⁻, so thresholds that produce it may be too high.", "ωB97M-V": 1.83, "PBE0-D3(BJ)": 1.82, "r²SCAN-D4": 1.82, "B2GP-PLYP-D3(BJ)": 2.01, "CCSD(T)": 1.8}, {"member": "e⁻ + Ru(allyl)2 → Ru(allyl)⁻ + allyl", "note": "The triplet of Ru(allyl)2 lies too close to its singlet to be sure of its spin. The triplet of Ru(allyl)⁻ lies too close to its singlet to be sure of its spin. Its own record has more doubts.", "ωB97M-V": 2.78, "PBE0-D3(BJ)": 2.69, "r²SCAN-D4": 2.66, "B2GP-PLYP-D3(BJ)": 3.0, "CCSD(T)": 2.92}], "agreement": {"margin": 0.05, "all methods": {"on_each_member's_sign": {"agree": 2, "disagree": 0}, "on_each_pair's_order": {"agree": 1, "disagree": 0}}, "PBE0-D3(BJ) against ωB97M-V": {"on_each_member's_sign": {"agree": 2, "disagree": 0}, "on_each_pair's_order": {"agree": 1, "disagree": 0}, "mean_difference": -0.05, "mean_absolute_difference_as_percent_of_the_mean_size": 2.2, "mean_absolute_difference_in_changes_between_members_as_percent_of_their_mean_size": 8.4}, "r²SCAN-D4 against ωB97M-V": {"on_each_member's_sign": {"agree": 2, "disagree": 0}, "on_each_pair's_order": {"agree": 1, "disagree": 0}, "mean_difference": -0.065, "mean_absolute_difference_as_percent_of_the_mean_size": 2.8, "mean_absolute_difference_in_changes_between_members_as_percent_of_their_mean_size": 11.6}, "B2GP-PLYP-D3(BJ) against ωB97M-V": {"on_each_member's_sign": {"agree": 2, "disagree": 0}, "on_each_pair's_order": {"agree": 1, "disagree": 0}, "mean_difference": 0.2, "mean_absolute_difference_as_percent_of_the_mean_size": 8.7, "mean_absolute_difference_in_changes_between_members_as_percent_of_their_mean_size": 4.2}, "CCSD(T) against ωB97M-V": {"on_each_member's_sign": {"agree": 2, "disagree": 0}, "on_each_pair's_order": {"agree": 1, "disagree": 0}, "mean_difference": 0.055, "mean_absolute_difference_as_percent_of_the_mean_size": 3.7, "mean_absolute_difference_in_changes_between_members_as_percent_of_their_mean_size": 17.9}}}]}